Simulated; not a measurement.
{"material": "Ga(010) on ZnF₂(110) (rutile structure)", "family": "metal films on oxides and halides", "design": {"metal": "Ga(010)", "substrate": "ZnF2(110)"}, "interface": "Ga(010) on ZnF₂(110) (rutile structure)", "metal_structure": "α-gallium", "model": "A clean film on a clean face, at 0 K. It is strained to a common cell with at least six of its atoms to a layer, and never to a smaller one or a multiple of that, even where the two lattices match, so it usually meets the face at many different sites. The work of adhesion is the work to part them, or twice the metal's surface energy if that is less. The contact angle follows from it by the Young–Dupré equation.", "method": "r²SCAN+rVV10 with PAW at 450 eV, in the DFT code. The learned potential PET-MAD searched for the face's reconstruction and the film's placing, and DFT relaxed the lowest that it found, with the ceramic's lower half held and the film's outer layers rigid. There is no dipole correction. Each material's crystal and surface energy, and an insulator's band edges, were calculated once beforehand, and aren't among this design's timed runs.", "check_against_measurements": {"summary": "The work of adhesion was compared with published wetting, mostly read at second hand (Harding 1970, Ogino 1973, Li 1992, Gladkikh 2015, and others). Nearly all is of liquid drops, whose works were divided by 0.78, the median ratio of the liquids' measured tensions to the calculated surface energies. On 46 pairs, changes were 0.73 J/m² off, against 0.84 for predicting none, but changes of substrate alone were no better than predicting none, and Fe, Co and Ni on silica came out about 1 J/m² too low. So the least change is supported only for a change of metal. A single contact angle, fitted to all pairs, does better, at 0.60. Pairs that reacted in the laboratory were left out, though some are allowed here, such as Ti on MgO. The angle was not scored, and the height and the barrier are unchecked. Three pairs that were found later, on Y₂O₃ and BaTiO₃, were missed by 0.4 to 0.6 J/m², and leave those figures nearly as they are. Only 16 of the listed crystals were compared, so the rest are unchecked, as are films of Sb, Bi and compounds.", "properties": {"work of adhesion": {"bar": "missed, with an error in a change of 0.73 J/m² where at most 0.45 was allowed, and 73% of signs right where 80% were needed", "least_change_taken_as_resolved": "0.8 J/m²"}}, "failed": {"a work of adhesion's change between two substrates": "an error in a change of 0.68 J/m², against a bar of 0.45 and 0.60 for predicting no change"}}, "caution": "Some of these results are doubtful; see the notes after them.", "work_of_adhesion_J_per_m2": 0.66, "work_to_part_J_per_m2": 0.66, "work_to_part_before_sides_relax_J_per_m2": 1.2, "work_to_part_by_PET_MAD_J_per_m2": 0.56, "given_back_as_sides_relax_J_per_m2": {"film": 0.09, "ceramic": 0.45}, "contact_angle_degrees": 120, "metal_surface_energy_J_per_m2": 1.32, "ceramic_surface_energy_mean_of_both_faces_J_per_m2": 0.74, "first_layer_above_highest_ceramic_atom_angstrom": 1.68, "first_layer_to_nearest_ceramic_atom": {"Ga–F": {"least_angstrom": 2.06, "mean_angstrom": 2.63, "film_atoms": 12, "film_atoms_near_the_least": 6, "near_means_within_angstrom": 0.35}, "Ga–Zn": {"least_angstrom": 2.59, "mean_angstrom": 3.26, "film_atoms": 12, "film_atoms_near_the_least": 4, "near_means_within_angstrom": 0.35}}, "in_the_top_angstrom_of_a_cell_of_the_bare_face": "1 F", "area_angstrom2": 123.9, "film_principal_strains": [0.0416, -0.0102], "angle_as_laid_between_film_shortest_in_plane_bond_and_face_shortest_repeat_degrees": 55.0, "k_mesh": [3, 2, 1], "electron_barrier_with_HSE06_edges_eV": 1.25, "ceramic_HSE06_gap_on_its_mesh_eV": 6.19, "barrier_range_over_the_middle_atoms_eV": 0.9, "barrier_definition": "The bulk's HSE06 conduction edge, lined up on the electrostatic potential at the slab's middle atoms, less the slab's r²SCAN+rVV10 Fermi level. The range is the span of those atoms' line-ups. That span is between single sites of a thin, relaxed slab, and isn't the mean's error. In 173 test designs the innermost atoms alone moved the mean by at most about 0.25 eV.", "bulk_HSE06_and_r2SCAN_edges_seconds_on_16_CPUs": 20, "crystals": ["ZnF₂ is indexed in P42/mnm, with a = 4.683 Å, c = 3.118 Å, as DFT relaxed it. It started from the Crystallography Open Database's entry 2103615, which PET-MAD relaxed first.", "Ga is indexed in Cmce, with a = 4.461 Å, b = 7.564 Å, c = 4.491 Å, as DFT relaxed it."], "structure_relaxed_by_PET_MAD": {"cell_angstrom": [[0.0, 9.355, 0.0], [-13.245, 0.0, 0.0], [0.0, 0.0, 31.02]], "elements": ["F", "F", "F", "F", "F", "F", "F", "F", "F", "F", "F", "F", "F", "F", "F", "F", "F", "F", "Zn", "Zn", "Zn", "Zn", "Zn", "Zn", "Zn", "Zn", "Zn", "Zn", "Zn", "Zn", "F", "F", "F", "F", "F", "F", "F", "F", "F", "F", "F", "F", "F", "F", "F", "F", "F", "F", "F", "F", "F", "F", "F", "F", "Zn", "Zn", "Zn", "Zn", "Zn", "Zn", "Zn", "Zn", "Zn", "Zn", "Zn", "Zn", "F", "F", "F", "F", "F", "F", "F", "F", "F", "F", "F", "F", "F", "F", "F", "F", "F", "F", "F", "F", "F", "F", "F", "F", "Zn", "Zn", "Zn", "Zn", "Zn", "Zn", "Zn", "Zn", "Zn", "Zn", "Zn", "Zn", "F", "F", "F", "F", "F", "F", "Ga", "Ga", "Ga", "Ga", "Ga", "Ga", "Ga", "Ga", "Ga", "Ga", "Ga", "Ga", "Ga", "Ga", "Ga", "Ga", "Ga", "Ga", "Ga", "Ga", "Ga", "Ga", "Ga", "Ga", "Ga", "Ga", "Ga", "Ga", "Ga", "Ga", "Ga", "Ga", "Ga", "Ga", "Ga", "Ga", "Ga", "Ga", "Ga", "Ga", "Ga", "Ga", "Ga", "Ga", "Ga", "Ga", "Ga", "Ga", "Ga", "Ga", "Ga", "Ga", "Ga", "Ga", "Ga", "Ga", "Ga", "Ga", "Ga", "Ga", "Ga", "Ga", "Ga", "Ga", "Ga", "Ga", "Ga", "Ga", "Ga", "Ga", "Ga", "Ga"], "positions_angstrom": [[-3.312, 9.352, 5.5], [-9.934, 9.352, 5.5], [-3.312, 3.115, 5.5], [-9.934, 3.115, 5.5], [-3.312, 6.234, 5.5], [-9.934, 6.234, 5.5], [-5.395, 1.558, 6.632], [-12.018, 1.558, 6.632], [-5.395, 4.676, 6.632], [-12.018, 4.676, 6.632], [-5.395, 7.795, 6.632], [-12.018, 7.795, 6.632], [-1.228, 1.558, 6.632], [-7.851, 1.558, 6.632], [-1.228, 4.676, 6.632], [-7.851, 4.676, 6.632], [-1.228, 7.795, 6.632], [-7.851, 7.795, 6.632], [-0.001, 9.354, 6.827], [-6.623, 9.354, 6.827], [-0.001, 3.117, 6.827], [-6.623, 3.117, 6.827], [-0.001, 6.236, 6.827], [-6.623, 6.236, 6.827], [-3.312, 1.556, 6.641], [-9.934, 1.556, 6.641], [-3.312, 4.675, 6.641], [-9.934, 4.675, 6.641], [-3.312, 7.793, 6.641], [-9.934, 7.793, 6.641], [-3.311, 9.354, 8.071], [-9.934, 9.354, 8.071], [-3.311, 3.117, 8.071], [-9.934, 3.117, 8.071], [-3.311, 6.236, 8.071], [-9.934, 6.236, 8.071], [-0.0, 9.355, 8.789], [-6.623, 9.355, 8.789], [-0.0, 3.118, 8.789], [-6.623, 3.118, 8.789], [-0.0, 6.237, 8.789], [-6.623, 6.237, 8.789], [-2.005, 1.559, 10.085], [-8.628, 1.559, 10.085], [-2.005, 4.678, 10.085], [-8.628, 4.678, 10.085], [-2.005, 7.796, 10.085], [-8.628, 7.796, 10.085], [-4.617, 1.559, 10.085], [-11.24, 1.559, 10.085], [-4.617, 4.678, 10.085], [-11.24, 4.678, 10.085], [-4.617, 7.796, 10.085], [-11.24, 7.796, 10.085], [-3.311, 0.0, 10.085], [-9.934, 0.0, 10.085], [-3.311, 3.118, 10.085], [-9.934, 3.118, 10.085], [-3.311, 6.237, 10.085], [-9.934, 6.237, 10.085], [0.0, 1.559, 10.085], [-6.623, 1.559, 10.085], [0.0, 4.678, 10.085], [-6.623, 4.678, 10.085], [0.0, 7.796, 10.085], [-6.623, 7.796, 10.085], [0.016, 9.354, 11.517], [-6.602, 9.358, 11.508], [0.014, 3.108, 11.508], [-6.592, 3.112, 11.351], [0.029, 6.244, 11.349], [-6.611, 6.249, 11.515], [-3.359, 9.369, 12.16], [-9.971, 9.345, 12.158], [-3.308, 3.119, 12.082], [-10.026, 3.085, 12.154], [-3.405, 6.277, 12.151], [-9.93, 6.238, 12.083], [-5.349, 1.616, 13.513], [-11.916, 1.559, 13.677], [-5.328, 4.636, 13.433], [-11.954, 4.724, 13.431], [-5.296, 7.815, 13.696], [-11.968, 7.741, 13.508], [-1.294, 1.557, 13.498], [-7.975, 1.636, 13.374], [-1.32, 4.786, 13.314], [-7.943, 4.574, 13.314], [-1.355, 7.718, 13.376], [-7.914, 7.816, 13.503], [-0.033, 9.333, 13.56], [-6.651, 9.384, 13.543], [-0.038, 3.144, 13.559], [-6.617, 3.116, 13.274], [0.006, 6.248, 13.272], [-6.664, 6.218, 13.566], [-3.311, 1.613, 13.377], [-9.953, 1.546, 13.43], [-3.316, 4.683, 13.334], [-9.942, 4.679, 13.34], [-3.331, 7.817, 13.432], [-9.935, 7.75, 13.374], [-3.223, 9.496, 14.798], [-9.834, 9.237, 14.788], [-3.372, 3.169, 14.677], [-9.76, 3.232, 14.865], [-3.143, 6.147, 14.85], [-10.003, 6.195, 14.676], [-5.033, 8.579, 16.856], [-4.88, 13.219, 16.461], [-9.27, 8.851, 16.743], [-9.249, 13.359, 16.651], [-13.575, 8.68, 16.187], [-13.598, 13.202, 16.113], [-6.976, 10.14, 16.201], [-6.979, 14.902, 16.112], [-11.612, 10.199, 16.858], [-11.52, 14.891, 16.48], [-15.897, 9.906, 16.748], [-15.886, 14.764, 16.651], [-5.029, 6.138, 17.921], [-4.944, 10.968, 17.93], [-9.392, 6.314, 17.917], [-9.346, 11.09, 18.0], [-13.736, 6.266, 17.825], [-13.82, 11.031, 17.928], [-7.218, 7.707, 17.939], [-7.082, 12.517, 17.824], [-11.605, 7.802, 17.927], [-11.627, 12.618, 17.929], [-16.018, 7.671, 18.002], [-15.974, 12.458, 17.917], [-7.122, 8.615, 20.313], [-7.122, 13.293, 20.313], [-11.537, 8.615, 20.313], [-11.537, 13.293, 20.313], [-15.952, 8.615, 20.313], [-15.952, 13.293, 20.313], [-4.914, 10.158, 20.313], [-4.914, 14.836, 20.313], [-9.329, 10.158, 20.313], [-9.329, 14.836, 20.313], [-13.744, 10.158, 20.313], [-13.744, 14.836, 20.313], [-7.122, 6.276, 21.738], [-7.122, 10.954, 21.738], [-11.537, 6.276, 21.738], [-11.537, 10.954, 21.738], [-15.952, 6.276, 21.738], [-15.952, 10.954, 21.738], [-4.914, 7.82, 21.738], [-4.914, 12.497, 21.738], [-9.329, 7.82, 21.738], [-9.329, 12.497, 21.738], [-13.744, 7.82, 21.738], [-13.744, 12.497, 21.738], [-4.914, 8.615, 24.095], [-4.914, 13.293, 24.095], [-9.329, 8.615, 24.095], [-9.329, 13.293, 24.095], [-13.744, 8.615, 24.095], [-13.744, 13.293, 24.095], [-7.122, 10.158, 24.095], [-7.122, 14.836, 24.095], [-11.537, 10.158, 24.095], [-11.537, 14.836, 24.095], [-15.952, 10.158, 24.095], [-15.952, 14.836, 24.095], [-4.914, 6.276, 25.52], [-4.914, 10.954, 25.52], [-9.329, 6.276, 25.52], [-9.329, 10.954, 25.52], [-13.744, 6.276, 25.52], [-13.744, 10.954, 25.52], [-7.122, 7.82, 25.52], [-7.122, 12.497, 25.52], [-11.537, 7.82, 25.52], [-11.537, 12.497, 25.52], [-15.952, 7.82, 25.52], [-15.952, 12.497, 25.52]]}, "structure_relaxed_by_DFT": {"cell_angstrom": [[0.0, 9.355, 0.0], [-13.245, 0.0, 0.0], [0.0, 0.0, 31.02]], "elements": ["F", "F", "F", "F", "F", "F", "F", "F", "F", "F", "F", "F", "F", "F", "F", "F", "F", "F", "Zn", "Zn", "Zn", "Zn", "Zn", "Zn", "Zn", "Zn", "Zn", "Zn", "Zn", "Zn", "F", "F", "F", "F", "F", "F", "F", "F", "F", "F", "F", "F", "F", "F", "F", "F", "F", "F", "F", "F", "F", "F", "F", "F", "Zn", "Zn", "Zn", "Zn", "Zn", "Zn", "Zn", "Zn", "Zn", "Zn", "Zn", "Zn", "F", "F", "F", "F", "F", "F", "F", "F", "F", "F", "F", "F", "F", "F", "F", "F", "F", "F", "F", "F", "F", "F", "F", "F", "Zn", "Zn", "Zn", "Zn", "Zn", "Zn", "Zn", "Zn", "Zn", "Zn", "Zn", "Zn", "F", "F", "F", "F", "F", "F", "Ga", "Ga", "Ga", "Ga", "Ga", "Ga", "Ga", "Ga", "Ga", "Ga", "Ga", "Ga", "Ga", "Ga", "Ga", "Ga", "Ga", "Ga", "Ga", "Ga", "Ga", "Ga", "Ga", "Ga", "Ga", "Ga", "Ga", "Ga", "Ga", "Ga", "Ga", "Ga", "Ga", "Ga", "Ga", "Ga", "Ga", "Ga", "Ga", "Ga", "Ga", "Ga", "Ga", "Ga", "Ga", "Ga", "Ga", "Ga", "Ga", "Ga", "Ga", "Ga", "Ga", "Ga", "Ga", "Ga", "Ga", "Ga", "Ga", "Ga", "Ga", "Ga", "Ga", "Ga", "Ga", "Ga", "Ga", "Ga", "Ga", "Ga", "Ga", "Ga"], "positions_angstrom": [[-3.312, 9.352, 5.5], [-9.934, 9.352, 5.5], [-3.312, 3.115, 5.5], [-9.934, 3.115, 5.5], [-3.312, 6.234, 5.5], [-9.934, 6.234, 5.5], [-5.395, 1.558, 6.632], [-12.018, 1.558, 6.632], [-5.395, 4.676, 6.632], [-12.018, 4.676, 6.632], [-5.395, 7.795, 6.632], [-12.018, 7.795, 6.632], [-1.228, 1.558, 6.632], [-7.851, 1.558, 6.632], [-1.228, 4.676, 6.632], [-7.851, 4.676, 6.632], [-1.228, 7.795, 6.632], [-7.851, 7.795, 6.632], [-0.001, 9.354, 6.827], [-6.623, 9.354, 6.827], [-0.001, 3.117, 6.827], [-6.623, 3.117, 6.827], [-0.001, 6.236, 6.827], [-6.623, 6.236, 6.827], [-3.312, 1.556, 6.641], [-9.934, 1.556, 6.641], [-3.312, 4.675, 6.641], [-9.934, 4.675, 6.641], [-3.312, 7.793, 6.641], [-9.934, 7.793, 6.641], [-3.311, 9.354, 8.071], [-9.934, 9.354, 8.071], [-3.311, 3.117, 8.071], [-9.934, 3.117, 8.071], [-3.311, 6.236, 8.071], [-9.934, 6.236, 8.071], [-0.0, 9.355, 8.789], [-6.623, 9.355, 8.789], [-0.0, 3.118, 8.789], [-6.623, 3.118, 8.789], [-0.0, 6.237, 8.789], [-6.623, 6.237, 8.789], [-2.005, 1.559, 10.085], [-8.628, 1.559, 10.085], [-2.005, 4.678, 10.085], [-8.628, 4.678, 10.085], [-2.005, 7.796, 10.085], [-8.628, 7.796, 10.085], [-4.617, 1.559, 10.085], [-11.24, 1.559, 10.085], [-4.617, 4.678, 10.085], [-11.24, 4.678, 10.085], [-4.617, 7.796, 10.085], [-11.24, 7.796, 10.085], [-3.311, 0.0, 10.085], [-9.934, 0.0, 10.085], [-3.311, 3.118, 10.085], [-9.934, 3.118, 10.085], [-3.311, 6.237, 10.085], [-9.934, 6.237, 10.085], [0.0, 1.559, 10.085], [-6.623, 1.559, 10.085], [0.0, 4.678, 10.085], [-6.623, 4.678, 10.085], [0.0, 7.796, 10.085], [-6.623, 7.796, 10.085], [0.021, 9.352, 11.454], [-6.601, 9.361, 11.456], [0.014, 3.1, 11.428], [-6.582, 3.107, 11.335], [0.041, 6.25, 11.336], [-6.609, 6.256, 11.429], [-3.328, 9.327, 12.108], [-9.953, 9.39, 12.109], [-3.282, 3.097, 12.033], [-10.001, 3.06, 12.089], [-3.378, 6.299, 12.09], [-9.903, 6.263, 12.032], [-5.297, 1.611, 13.37], [-11.914, 1.579, 13.606], [-5.276, 4.67, 13.239], [-11.898, 4.689, 13.24], [-5.291, 7.785, 13.606], [-11.92, 7.749, 13.369], [-1.277, 1.552, 13.381], [-7.949, 1.674, 13.34], [-1.304, 4.769, 13.159], [-7.926, 4.589, 13.161], [-1.324, 7.686, 13.342], [-7.901, 7.812, 13.381], [-0.007, 9.325, 13.545], [-6.629, 9.392, 13.548], [-0.033, 3.152, 13.559], [-6.572, 3.14, 13.314], [0.05, 6.219, 13.316], [-6.656, 6.211, 13.559], [-3.28, 1.569, 13.323], [-9.935, 1.571, 13.446], [-3.28, 4.682, 13.257], [-9.902, 4.678, 13.254], [-3.311, 7.791, 13.445], [-9.904, 7.793, 13.322], [-3.236, 9.437, 14.721], [-9.861, 9.278, 14.726], [-3.302, 3.146, 14.581], [-9.777, 3.249, 14.758], [-3.151, 6.116, 14.758], [-9.924, 6.216, 14.578], [-4.957, 8.581, 17.111], [-4.931, 13.064, 16.122], [-9.254, 8.877, 16.681], [-9.32, 13.427, 16.59], [-13.527, 8.792, 16.088], [-13.589, 13.34, 16.0], [-6.914, 9.947, 16.09], [-6.966, 14.745, 15.999], [-11.575, 10.152, 17.144], [-11.559, 15.021, 16.12], [-15.875, 9.852, 16.684], [-15.943, 14.66, 16.591], [-5.035, 6.012, 17.755], [-5.031, 11.022, 17.822], [-9.473, 6.353, 17.805], [-9.315, 11.163, 17.891], [-13.748, 6.2, 17.729], [-13.844, 11.152, 17.823], [-7.22, 7.583, 17.833], [-7.12, 12.546, 17.733], [-11.652, 7.706, 17.83], [-11.656, 12.727, 17.761], [-15.949, 7.57, 17.9], [-16.096, 12.38, 17.814], [-7.158, 8.608, 20.185], [-7.158, 13.285, 20.185], [-11.573, 8.608, 20.185], [-11.573, 13.285, 20.185], [-15.988, 8.608, 20.185], [-15.988, 13.285, 20.185], [-4.951, 10.151, 20.185], [-4.951, 14.828, 20.185], [-9.366, 10.151, 20.185], [-9.366, 14.828, 20.185], [-13.781, 10.151, 20.185], [-13.781, 14.828, 20.185], [-7.158, 6.269, 21.61], [-7.158, 10.946, 21.61], [-11.573, 6.269, 21.61], [-11.573, 10.946, 21.61], [-15.988, 6.269, 21.61], [-15.988, 10.946, 21.61], [-4.951, 7.812, 21.61], [-4.951, 12.49, 21.61], [-9.366, 7.812, 21.61], [-9.366, 12.49, 21.61], [-13.781, 7.812, 21.61], [-13.781, 12.49, 21.61], [-4.951, 8.608, 23.967], [-4.951, 13.285, 23.967], [-9.366, 8.608, 23.967], [-9.366, 13.285, 23.967], [-13.781, 8.608, 23.967], [-13.781, 13.285, 23.967], [-7.158, 10.151, 23.967], [-7.158, 14.828, 23.967], [-11.573, 10.151, 23.967], [-11.573, 14.828, 23.967], [-15.988, 10.151, 23.967], [-15.988, 14.828, 23.967], [-4.951, 6.269, 25.392], [-4.951, 10.946, 25.392], [-9.366, 6.269, 25.392], [-9.366, 10.946, 25.392], [-13.781, 6.269, 25.392], [-13.781, 10.946, 25.392], [-7.158, 7.812, 25.392], [-7.158, 12.49, 25.392], [-11.573, 7.812, 25.392], [-11.573, 12.49, 25.392], [-15.988, 7.812, 25.392], [-15.988, 12.49, 25.392]]}, "notes_on_the_results": {"warnings": ["Ga(010) is a costly face of α-Ga (1.32 J/m², against 0.75 for (100) by the same method), so it overstates how strongly gallium can hold."]}, "run_times": ["search of a film's placings with PET-MAD (180 atoms): 148 s on 16 vCPUs (AMD EPYC).", "r²SCAN+rVV10 relaxation of a slab, 5 runs (72 to 180 atoms): 62 to 647 s each on 16 vCPUs (AMD EPYC, Intel Xeon).", "r²SCAN+rVV10 levels of a slab (180 atoms): 139 s on 16 vCPUs (Intel Xeon)."]}